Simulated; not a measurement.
{"formula": "MgTe", "space_group": "F-43m", "property": "band gap's change with temperature", "method": {"name": "the non-adiabatic theory of Allen, Heine and Cardona, with r²SCAN's electrons and harmonic phonons from displaced atoms in a supercell", "program": "VASP 6.6.1, with our DFT code for the Born charges and the electronic permittivity; UPET 0.3.1 for the learned potentials; phonopy 4.13.0 to test the phonons; and our own scripts for the force constants, the longest polar waves and Fröhlich's estimate", "known_error": "In our tests on tetrahedral group IV, III–V and II–VI semiconductors, 12 slopes near 300 K were typically 12% off measurement, mostly too gentle, and 15 zero-point shifts 40% off (most against the values in Miglio et al., arXiv:2011.12765), mostly too large in size, but other crystals may err far more: in LiH the method missed nearly all of the gap's measured fall from 0 to 300 K."}, "notes": ["Each shift, and each change of the cell, is from the static crystal, whose atoms are at rest. A band edge's shift is positive upward in energy. The edges' wave vectors are the ground state's, and a real or warm crystal may order its valleys otherwise. Excitons, spin–orbit coupling and the phonons' anharmonicity are left out.", "The phonons were calculated in one supercell, of 54 atoms and with one wave vector for its electrons, and interpolated to a mesh of 26×26×26, with a correction for longer polar waves.", "A broadening of the levels by 20 meV leaves the polar phonons' part of the slope unsure by about 20%, and usually too steep.", "The interpolation has the atoms' dipoles but not their quadrupoles, which overstates the piezoelectric coupling to sound, and can steepen the gap's fall by a few hundredths of a meV/K.", "With Te, spin–orbit coupling can change an edge and its shift.", "The vibrations are calculated without rVV10, in the cell that was relaxed with it.", "Fröhlich's binding, αħω, is what the field of the polar phonons alone would give a carrier at its band edge, and is only for comparison. Its mass is the square of the mean of √m over directions and over the edge's bands, a polar phonon's energy from the edge.", "The remaining notes are on the crystal's structure and ground state.", "The gap in r²SCAN+rVV10 is typically 20 to 30% too narrow, by our tests.", "With spin–orbit coupling a gap in r²SCAN+rVV10 is usually too narrow, so it needn't be nearer the real one than the gap without."], "caution": "Some of these results are doubtful; see the notes after them.", "values": {"slope_at_300_K_meV_per_K": null, "zero_point_shift_meV": null, "shift_at_300_K_meV": null, "change_from_0_to_300_K_meV": null, "band_gap_at_300_K_in_r²SCAN+rVV10_eV": null, "by_vibrations_at_a_fixed_lattice": {"slope_at_300_K_meV_per_K": -0.9, "zero_point_shift_meV": -114, "shift_at_300_K_meV": -324}, "valence_edge_at_a_fixed_lattice": {"at": "Γ", "slope_at_300_K_meV_per_K": 0.48, "zero_point_shift_meV": 70, "shift_at_300_K_meV": 180}, "conduction_edge_at_a_fixed_lattice": {"at": "Γ", "slope_at_300_K_meV_per_K": -0.42, "zero_point_shift_meV": -45, "shift_at_300_K_meV": -144}, "frohlich_coupling": {"hole": 1.2, "electron": 0.52}, "frohlich_binding_meV": {"hole": 44, "electron": 19}, "frohlich_mass_m_e": {"hole": 1.1, "electron": 0.19}, "mean_electronic_permittivity": 5.0, "mean_static_permittivity": 7.1, "mean_polar_phonon_meV": 37, "mean_phonon_meV": 20, "rms_displacement_along_one_axis_pm": {"Mg": {"0 K": 6.3, "300 K": 14.6}, "Te": {"0 K": 4.5, "300 K": 13.5}}}, "measured": ["Measured on MgTe (β, wurtzite, P63mc): static permittivity 6.1."], "structure": {"cell": {"a": 6.441}, "sites": [["Mg", "4a", 0, 0, 0], ["Te", "4c", 0.25, 0.25, 0.25]], "relaxed_in": "r²SCAN+rVV10", "starting_structure": "a calculated one from the Open Quantum Materials Database"}, "ground_state": {"method": "r²SCAN+rVV10", "program": "our DFT code", "energy_above_hull_meV_per_atom": 0, "band_gap_eV": 3.1, "band_gap_with_spin_orbit_eV": 2.84, "magnetic_order": "none"}, "notes_on_the_results": {"notes": ["The thermal expansion is left out, since in the learned potential PET-OMAD, which relaxes the structure in place of DFT, some modes change so steeply with strain that the approximation fails by 300 K, as it does near a soft mode or in a very anharmonic crystal.", "Taken at face value it gives a mean linear coefficient of 1.2 × 10⁻⁶/K.", "Without the expansion there are no totals, and the values at a fixed lattice aren't those of a real crystal.", "Halving that mesh moves the shifts at 0 and 300 K by 9 and 8 meV, and the slope by 0.08 meV/K.", "Another valley lies close to the conduction edge, and may shift differently.", "In VASP's runs for the vibrations, the gap between the wave vectors of the ground state's edges is 3.14 eV before any shift."]}, "run_times": {"this_property": ["Our DFT code, r²SCAN single point (2 atoms, 5×5×5 k-mesh): 3 s on 4 vCPUs (AMD EPYC).", "Our DFT code, r²SCAN DFPT permittivity and Born charges with their ground state (2 atoms, 5×5×5 k-mesh, further k-points of its own for the field's response): 4 s on 4 vCPUs (Intel Xeon 6975P-C).", "The learned potential PET-OMAD, relaxation, and quasi-harmonic phonons in supercells (2-atom unit cell): 25 s on 4 vCPUs (AMD EPYC).", "Our DFT code, r²SCAN+rVV10 single point with band energies, 2 runs (2 atoms, 5×5×5 k-mesh, bands at 9 k-points): 4 to 5 s each on 4 vCPUs (AMD EPYC)."]}}